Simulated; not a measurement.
{"formula": "Li2MoO3(TeO3)", "space_group": "P2_1/c", "property": "the band gap as a Kohn–Sham gap plus an explicit derivative discontinuity", "method": {"name": "the GLLB-SC potential, starting from the crystal as relaxed in r²SCAN", "program": "GPAW 26.7.0", "run_in": "GLLB-SC", "in_general": "Kuisma and colleagues' potential (2010) models exact exchange, and jumps when an electron is added. It runs self-consistently on the ground state's structure, in any antiferromagnetic order, without spin–orbit coupling. Against measured gaps (Tran and Blaha's list, 2017), at measured cells, ours err by 0.35 eV without bias for 29 common s–p semiconductors. They average 0.8 eV too high for 19 wide-gap insulators, and 0.9 too low for four copper(I) compounds. GPAW gives the levels and the discontinuity, and our own scripts find the band edges. Any check in JDFTx uses pseudopotentials from an atomic solver of our own, since it can't read GPAW's files."}, "structure": {"cell": {"a": 5.378, "b": 13.071, "c": 8.437, "beta": 124.49}, "sites": [["Li", "4e", 0.0335, 0.0685, 0.2348], ["Li", "4e", 0.2606, 0.1458, 0.0169], ["Mo", "4e", 0.4736, 0.0892, 0.7545], ["Te", "4e", 0.1845, 0.7081, 0.9351], ["O", "4e", 0.1661, 0.055, 0.7675], ["O", "4e", 0.1943, 0.691, 0.71], ["O", "4e", 0.2179, 0.2495, 0.6908], ["O", "4e", 0.3025, 0.0209, 0.1627], ["O", "4e", 0.3107, 0.091, 0.5078], ["O", "4e", 0.3329, 0.6553, 0.4652]], "relaxed_in": "r²SCAN", "starting_structure": "a measured one from the Crystallography Open Database"}, "values": {"band_gap_in_GLLB-SC_in_eV": 4.58, "excess_of_the_least_direct_gap_over_the_band_gap_in_GLLB-SC_in_eV": 0.06}, "notes_on_the_results": {"notes": ["Band gap in GLLB-SC, by GPAW, on the structure that r²SCAN gave: 4.58 eV, indirect, from Γ to a point near k = (0.02, 0.06, 0.48). The least direct gap is 4.64 eV, at Γ. Here k is in the reciprocal axes of the conventional cell.", "The Kohn–Sham levels lie 3.53 eV apart, and the derivative discontinuity raises the empty ones by 1.05 eV.", "Band gap in r²SCAN itself, by our DFT code in the ground state: 3.36 eV, indirect, from Γ to a point near k = (0.07, 0.06, 0.43)."]}, "run_times": {"this_calculation": ["GPAW, GLLB-SC ground state and band-edge search (40 atoms, 20 k-points): 33 min on 16 vCPUs (AMD EPYC)."]}}